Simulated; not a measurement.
{"material": "Fm-3m ThGe(100) on Fd-3m LiGa(100)", "family": "joints between two conductors", "design": {"substrate": "LiGa", "film": "ThGe", "fit": 1}, "method": "One abrupt interface between two stoichiometric slabs in vacuum, at 0 K, with the film strained to the substrate. Indices are on the axes of each space group's standard setting. Each crystal was relaxed beforehand in r²SCAN+rVV10 in VASP. The learned potential PET-MAD ranked its faces and endings, and with D3 chose the arrangement, and but for magnetic metals and some other magnets set the film's thinning and inner displacements and each slab's far face, which DFT holds as they are. r²SCAN+rVV10 in our DFT code (PAW, 480 eV, dipole correction) relaxed up to 6 Å on each side of the interface, and the same atoms of each slab alone, for up to three pairs of endings. The values are those of the pair with the highest work of separation less the cost of its two cuts, which is the potential's less what the bare slabs gain in DFT.", "check_against_measurements": {"summary": "The works were compared with published values for 30 pairs. The 6 pairs of solid elements, whose values rest on estimated surface energies, were 0.27 J/m² off (root mean square), but the 24 of a metal on a carbide, nitride or boride, mostly measured as liquid drops and then raised by 28% (the median by which the solid metals' calculated surface energies exceed their liquids' measured surface tensions), were 1.3 J/m² too high on average, and their differences hardly beat predicting none (1.15 against 1.26 J/m²). The work functions of 41 faces, nearly all of elements, were 0.31 eV off, and 0.11 eV too low on average. Works between other compounds, and the distance, are unchecked. About a fifth of the library was added after this comparison: most of its magnets, ordered alloys and semimetals, every crystal of over 24 atoms, and those with Pr, Nd or a noble gas.", "properties": {"work of separation": {"bar": "missed, with an error in a change of 1.18 J/m², against a bar of 0.45 and 1.44 for predicting no change", "least_change_taken_as_resolved": "1.45 J/m²"}, "contact potential": {"bar": "missed, with an error in a change of 0.41 eV, against a bar of 0.30 and 0.82 for predicting no change", "least_change_taken_as_resolved": "0.45 eV"}}}, "warnings": ["Nothing tests how far the two crystals would react in time, or whether this interface could be grown. Other faces, endings or oxygen contents can give very different values."], "substrate": {"formula": "LiGa", "space_group": "Fd-3m", "lattice_lengths_A": [6.139, 6.139, 6.139], "face": "(100)", "cells_in_the_ending": 1, "outer_planes_before_relaxing": "LiGa, LiGa at 1.5 Å", "on_the_relaxed_bare_face": "each element's outermost atom lies at a depth of 0.0 Å for Li and 0.5 Å for Ga", "bare_work_function_eV": 3.76}, "film": {"formula": "ThGe", "space_group": "Fm-3m", "lattice_lengths_A": [6.074, 6.074, 6.074], "face": "(100)", "cells_in_the_ending": 1, "outer_planes_before_relaxing": "ThGe, ThGe at 3.0 Å", "on_the_relaxed_bare_face": "each element's outermost atom lies at a depth of 0.0 Å for Ge and 0.1 Å for Th", "note": "The lattice lengths are the unstrained crystal's, and the bare levels the strained film's.", "bare_work_function_eV": 3.86}, "fit": "1 cell of ThGe(100) on 1 of LiGa(100), with [01-1] along [011], in 18.8 Å² and 24 atoms; the film is strained by +1.1% and +1.1% in the plane and +0.0% along its normal", "values": {"work_of_separation_J_per_m2": 1.66, "shortest_distance_across_A": 2.84, "contact_potential_eV": 0.11}, "standard_errors": {}, "definitions": {"work_of_separation_J_per_m2": "The energy to part the interface into two relaxed slabs, with the film still strained.", "shortest_distance_across_A": "The shortest distance between an atom of the substrate and one of the film.", "contact_potential_eV": "The film's work function less the substrate's, on the bare faces that join."}, "search": ["the learned potential PET-MAD, with D3's dispersion, relaxed 32 placings, and has a work of separation of 1.82 J/m² for this one", "LiGa ends, before relaxing and in one cell of its face, in LiGa, LiGa at 1.5 Å", "ThGe ends, before relaxing and in one cell of its face, in ThGe, ThGe at 3.0 Å"], "other_endings": [], "bonding": "shortest distance across 2.84 Å (Ge–Li, the film's atom first); contacts within 1.17 times their covalent radii and 0.7 Å of both atoms' shortest: Ge–Li 10.6 per nm² at 2.84 Å, Th–Li 10.6 per nm² at 3.16 Å, Th–Ga 15.9 per nm² at 3.17–3.80 Å", "structure": {"cell_A": [[4.341, 0.0, 0.0], [0.0, 4.341, 0.0], [0.0, 0.0, 35.84]], "symbols": "Li Ga Li Ga Li Ga Li Ga Li Ga Li Ga Li Ga Li Ga Th Ge Th Ge Th Ge Th Ge", "substrate_atoms": 16, "positions_from_the_learned_potential_A": [[2.18, 4.34, 6.71], [4.34, 2.17, 7.13], [2.17, 2.17, 8.68], [0.0, 0.0, 8.63], [0.0, 2.17, 10.22], [2.17, 4.34, 10.25], [0.0, 0.0, 11.78], [2.17, 2.17, 11.8], [2.17, 4.34, 13.31], [4.34, 2.17, 13.33], [2.17, 2.17, 14.84], [0.0, 0.0, 14.87], [4.34, 2.18, 16.34], [2.17, 0.0, 16.42], [0.0, 0.01, 17.93], [2.17, 2.18, 17.93], [0.01, 2.18, 28.97], [2.18, 0.01, 29.13], [2.18, 0.02, 26.03], [0.0, 2.19, 26.04], [0.0, 2.19, 23.03], [2.17, 0.02, 23.07], [2.17, 0.01, 20.23], [0.0, 2.18, 19.63]], "relaxed_positions_A": [[2.18, 4.34, 6.71], [4.34, 2.17, 7.13], [2.17, 2.17, 8.68], [0.0, 0.0, 8.63], [0.0, 2.17, 10.22], [2.17, 4.34, 10.25], [0.0, 0.0, 11.78], [2.17, 2.17, 11.8], [2.17, 4.34, 13.34], [4.34, 2.17, 13.37], [2.17, 2.17, 14.92], [0.0, 0.0, 14.9], [4.34, 2.18, 16.4], [2.17, 0.0, 16.5], [0.0, 0.01, 18.0], [2.17, 2.18, 17.99], [0.01, 2.18, 29.07], [2.18, 0.01, 29.23], [2.17, 0.01, 26.13], [-0.0, 2.18, 26.14], [0.0, 2.18, 23.1], [2.17, 0.01, 23.17], [2.17, 0.01, 20.3], [0.0, 2.18, 19.83]], "largest_force_eV_per_A": 0.058}, "run_times": ["structure search with the learned potential PET-MAD and D3 (24 atoms): 69 s on 16 vCPUs (AMD EPYC).", "r²SCAN+rVV10 relaxation of a slab in our DFT code, 3 runs (8 to 24 atoms): 21 to 47 s each on 16 vCPUs (AMD EPYC).", "r²SCAN+rVV10 single point of a slab in our DFT code, 3 runs (8 to 24 atoms): 13 to 35 s each on 16 vCPUs (AMD EPYC)."]}